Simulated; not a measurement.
{"formula": "Hf6AuSn", "space_group": "Pm-3", "property": "orbital make-up of the electronic states", "method": {"name": "r²SCAN, with Löwdin's projections of the states", "program": "our DFT code", "known_error": "In our tests on 61 crystals, our DFT code and VASP agreed within 0.05 eV on a centre and 1 point on a share nine times in ten, but another choice of orbitals often changes a share by 10 to 60% of itself, and typically moves a centre by 0.1 eV, or by 0.3 for an early metal's d and 0.7 for a metal's p."}, "notes": ["Our DFT code projects the states on free atoms' orbitals, made orthogonal by Löwdin's method, and our own script averages over energy, so counts and shares are approximate.", "A shell's centre is the mean energy of the middle 80% of its filled states, over all its element's atoms, and its marks are the means around their 10% and 90% points. Its count includes its share of the bonds, so a formally empty shell has one too.", "Energies are from the Fermi level, and states are counted down to −12 eV, or −17 for Hf 5d, Sn 5s and Sn 5p. A shell may have gaps between its marks, so its centre is a mean and needn't be a level. Weight in a distant band can pull a mark far out, and the centre too.", "Densities of states are of both spins, and are converged to about 5%, except beside narrow peaks and in dips. Those at the Fermi level are averaged over about 0.1 eV, so beside a steep edge they take in its tail.", "The rest of the states lies in shells that aren't named, such as most elements' outer s, or in no orbital, as between the atoms. Most metals' empty p shells aren't projected on, so their neighbours' counts and shares take in part of that weight.", "These states are calculated without spin–orbit coupling, which would split Au 5d, Hf 5d and Sn 5p."], "values": {"filled_shells": {"Hf 5d": {"electrons_per_atom": 3.1, "centre_eV": -1.57, "lower_mark_eV": -4.7, "upper_mark_eV": -0.3}, "Au 5d": {"electrons_per_atom": 9.4, "centre_eV": -5.2, "lower_mark_eV": -5.5, "upper_mark_eV": -4.1}, "Sn 5s": {"electrons_per_atom": 1.2, "centre_eV": -8.44, "lower_mark_eV": -9.1, "upper_mark_eV": -4.8}, "Sn 5p": {"electrons_per_atom": 3.0, "centre_eV": -3.28, "lower_mark_eV": -5.2, "upper_mark_eV": -1.2}}, "states_at_the_fermi_level_per_eV_per_atom": 0.51, "mean_states_per_eV_per_atom_in_ranges_from_the_fermi_level": {"−1.5 to 0 eV": 1.13, "−0.3 to 0 eV": 1.02, "0 to 0.3 eV": 0.38, "0 to 1.5 eV": 0.84}, "shares_at_the_fermi_level_percent": {"Hf 5d": 85, "Sn 5p": 3, "Au 5d": 1, "Sn 5s": 1, "the rest": 10}, "states_at_the_fermi_level_per_eV_per_atom_of_its_element": {"Hf 5d": 0.58, "Au 5d": 0.046, "Sn 5s": 0.021, "Sn 5p": 0.14}}, "structure": {"cell": {"a": 5.499}, "sites": [["Hf", "6f", 0.2461, 0, 0.5], ["Au", "1a", 0, 0, 0], ["Sn", "1b", 0.5, 0.5, 0.5]], "relaxed_in": "r²SCAN", "starting_structure": "a calculated one from the Alexandria database"}, "ground_state": {"method": "r²SCAN", "program": "our DFT code", "energy_above_hull_meV_per_atom": 33, "magnetic_order": "none"}, "notes_on_the_results": {"notes": ["Within 1.5 eV of the Fermi level the density of states, per eV and atom and averaged over about 0.1 eV, is highest (1.42) at +0.95 eV. It stays above half of that from +0.48 to +1.33 eV. Within 1.5 eV of the Fermi level it is lowest (0.39) at +0.10 eV."]}, "run_times": {"this_property": ["Our DFT code, r²SCAN single point with density of states (8 atoms, 7×7×7 k-mesh, 12×12×12 k-mesh for the density of states): 52 s on 4 vCPUs (AMD EPYC)."]}}